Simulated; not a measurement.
{"subject": "Segregation of In in place of Cu to the (211) twin boundary of CuAl2 (θ phase)", "series": ["Guests in place of Cu at the (211) twin boundary of CuAl2 (θ phase), in which the guest changes", "In in place of Cu at the grain boundaries of CuAl2 (θ phase), in which the boundary changes"], "method": "Plane-wave PAW r²SCAN, at a cutoff of 450 eV, with no spin–orbit coupling, zero-point energy or entropy. The periodic cell has 144 sites and one guest for every 0.74 nm² of the boundary, 8.4 Å from its images. Its size is fixed, and its second boundary, whose atoms are held, is 14.1 Å away. The learned potential PET-MAD proposed forms at the boundary from 43 starts. r²SCAN relaxed 7 of those forms, mostly the likeliest to be lowest. The perfect crystal, in a cell of 96 sites, was searched likewise. Throughout, the perfect crystal included, the guest replaces one Cu atom. It may prefer another sort of site, which isn't compared here. A guest beside a vacancy wasn't tried, and a large one may lie lower there. Relaxations ran to 0.015 eV/Å, looser than the program's default, on 5 k-points with a Gaussian smearing of 0.25 eV. Each energy is a single point on 27 k-points, at a smearing of 0.15 eV, with a search for lower electronic states, extrapolated to no smearing. In those the program solves a few k-points and interpolates to the rest, which isn't its default, and the search's trials take a coarser mesh. The other cells' meshes are about as dense. The other methods are such single points on r²SCAN's lowest structures, scaled to their own volume of CuAl2: PBEsol (360 eV, lengths × 1.0011) and RPBE (360 eV, lengths × 1.0199). Neighbours are an element's atoms up to 1.25 times as far as its nearest. A Bader charge is left out where the program warned that the basins are ill-defined. A segregation energy is a form's energy less that of the guest's lowest form in the perfect crystal, so a negative one means that the boundary binds it. Whether the guest would dissolve or precipitate isn't tested.", "known_errors": "In our tests on 6 cases in conducting compounds, twice the area moved the lowest segregation energy by 0.03 eV on average (3% of the mean size, and at most 0.05 eV), and the change in the work of separation by 0.02 eV on average (2% of the mean size, and at most 0.03 eV). Harder searches on other potentials found a form over 0.05 eV lower, in the bulk or at the boundary, in 1 of 20 random cases, and on the faces in 1 of 20. The wider cells were of NiAl, RuAl and TiN, the searches were in those, ZrN and TaN, and neither had a silicide or an antisite.", "lab_check": "Too few measurements could be compared to pass or fail our segregation energies in conducting compounds. Against the only one, a loosely measured free energy in NiAl, r²SCAN bound the guest too strongly, by 438% of the measured size.", "clean_boundary": {"method": "r²SCAN", "crystal": "θ phase", "disorientation_deg": 68.16, "energy_J_m2": 0.283, "excess_volume_A": -0.0, "work_of_separation_J_m2": 2.2, "roomiest_hole_radius_A": 2.11, "roomiest_hole_radius_in_the_bulk_A": 1.85, "repeat_in_coincidence_cells": 1, "found_by": "A search of 873 trials on interatomic potentials, ranked by the learned PET-MAD, varied the grains' slide, the boundary's number of atoms and its repeat, at the crystal's composition. r²SCAN relaxed the lowest candidates, and this is the lowest of those that ended soundly, or the simplest that ties with it."}, "doubts": ["Some of these results are doubtful; see the notes after them."], "in_the_perfect_crystal": [{"form": "in place of Cu", "r²SCAN": {"site_without_the_guest": {"neighbours": "2 Cu at a mean 2.40 Å and 8 Al at a mean 2.56 Å", "Voronoi_volume_A3": 12.1}, "guest_to_neighbours_A": {"Cu": [2.45, 2.45], "Al": [2.76, 2.76, 2.76, 2.76, 2.76, 2.76, 2.76, 2.76]}, "guest_Voronoi_volume_A3": 14.9, "largest_move_of_the_host_A": 0.21, "guest_Bader_charge_e": -1.33}}], "at_the_boundary": [{"form": "in place of Cu, 0.8 Å from the plane (the roomiest site)", "such_places_per_nm2": 2.71, "note": "The guest has moved to a site of the host's other element, or that element has taken its own, so this is more than one defect.", "r²SCAN": {"site_without_the_guest": {"neighbours": "2 Cu at a mean 2.42 Å and 8 Al at a mean 2.58 Å", "Voronoi_volume_A3": 12.7}, "guest_off_that_site_A": 2.84, "guest_to_neighbours_A": {"Cu": [2.6, 2.68, 2.9], "Al": [2.76, 2.78, 2.83, 2.88, 2.97, 3.04, 3.04, 3.15, 3.23, 3.28]}, "guest_Voronoi_volume_A3": 17.3, "largest_move_of_the_host_A": 2.74, "guest_Bader_charge_e": -0.51, "segregation_energy_eV": -0.57}}, {"form": "in place of Cu, 0.7 Å from the plane", "such_places_per_nm2": 2.71, "r²SCAN": {"site_without_the_guest": {"neighbours": "3 Cu at a mean 2.42 Å and 8 Al at a mean 2.67 Å", "Voronoi_volume_A3": 12.7}, "guest_to_neighbours_A": {"Cu": [2.46, 2.52, 2.55], "Al": [2.73, 2.77, 2.8, 2.82, 2.82, 2.9, 3.02, 3.16, 3.21]}, "guest_Voronoi_volume_A3": 15.3, "largest_move_of_the_host_A": 0.31, "guest_Bader_charge_e": -0.72, "segregation_energy_eV": -0.41}}, {"form": "in place of Cu, 0.5 Å from the plane", "such_places_per_nm2": 2.71, "r²SCAN": {"site_without_the_guest": {"neighbours": "2 Cu at a mean 2.49 Å and 8 Al at a mean 2.55 Å", "Voronoi_volume_A3": 12.4}, "guest_to_neighbours_A": {"Cu": [2.58, 2.64], "Al": [2.67, 2.7, 2.71, 2.72, 2.8, 2.81, 2.83, 3.16]}, "guest_Voronoi_volume_A3": 16.3, "largest_move_of_the_host_A": 0.5, "guest_Bader_charge_e": -1.11, "segregation_energy_eV": -0.25}}, {"form": "in place of Cu, 1.8 Å from the plane (the roomiest site)", "such_places_per_nm2": 2.71, "r²SCAN": {"site_without_the_guest": {"neighbours": "2 Cu at a mean 2.42 Å and 8 Al at a mean 2.58 Å", "Voronoi_volume_A3": 12.7}, "guest_to_neighbours_A": {"Cu": [2.46, 2.56], "Al": [2.7, 2.75, 2.75, 2.81, 2.83, 2.85, 2.87, 2.87]}, "guest_Voronoi_volume_A3": 15.8, "largest_move_of_the_host_A": 0.42, "segregation_energy_eV": -0.09}}, {"form": "in place of Cu, 1.7 Å from the plane (the tightest site)", "such_places_per_nm2": 2.71, "r²SCAN": {"site_without_the_guest": {"neighbours": "3 Cu at a mean 2.48 Å and 7 Al at a mean 2.52 Å", "Voronoi_volume_A3": 11.9}, "guest_to_neighbours_A": {"Cu": [2.5, 2.56, 2.57], "Al": [2.68, 2.73, 2.74, 2.8, 2.81, 2.83, 2.83]}, "guest_Voronoi_volume_A3": 15.1, "largest_move_of_the_host_A": 0.42, "segregation_energy_eV": -0.02}}, {"form": "in place of Cu, 2.8 Å from the plane", "such_places_per_nm2": 2.71, "r²SCAN": {"site_without_the_guest": {"neighbours": "2 Cu at a mean 2.40 Å and 8 Al at a mean 2.55 Å", "Voronoi_volume_A3": 12.0}, "guest_to_neighbours_A": {"Cu": [2.44, 2.48], "Al": [2.66, 2.73, 2.76, 2.76, 2.77, 2.77, 2.77, 2.84]}, "guest_Voronoi_volume_A3": 14.8, "largest_move_of_the_host_A": 0.29, "segregation_energy_eV": 0.29}}, {"form": "in place of Cu, 3.1 Å from the plane", "such_places_per_nm2": 2.71, "r²SCAN": {"site_without_the_guest": {"neighbours": "2 Cu at a mean 2.44 Å and 8 Al at a mean 2.53 Å", "Voronoi_volume_A3": 11.9}, "guest_to_neighbours_A": {"Cu": [2.48, 2.52], "Al": [2.69, 2.71, 2.72, 2.73, 2.74, 2.76, 2.76, 2.82]}, "guest_Voronoi_volume_A3": 14.8, "largest_move_of_the_host_A": 0.26, "segregation_energy_eV": 0.4}}], "lowest_form": {"segregation_energy_eV": {"r²SCAN": -0.41, "PBEsol": -0.38, "RPBE": -0.34}, "agreement": "The methods agree on the sign. In r²SCAN, PBEsol and RPBE the boundary binds the guest. They span 0.07 eV, or 17% of the largest."}, "cohesion": {"method": "The cell is parted at the weakest cut that was found for the clean boundary (others may be as weak) by 13 Å of vacuum, with a dipole correction, and relaxed. The change in the work of separation is the guest's energy on the faces less that in its lowest form at the boundary (Rice and Wang's measure), so a positive one strengthens it and a negative one embrittles it. This is ideal brittle parting, with no plasticity, and it matters only as far as the guest gathers there. r²SCAN relaxed 3 of the potential's forms on the faces.", "lab_check": "Too few measurements could be compared to pass or fail our changes to cohesion in conducting compounds. r²SCAN had the right sign for 0 of 2 guests that mechanical tests find to strengthen NiAl's boundaries, or for 2 of 2 with the guest left where the cut finds it. No other compound was checked.", "with_the_guest_in_its_lowest_form_on_or_just_under_either_face": {"form": "in place of Cu, 1.0 Å beyond the outermost plane of a face that ends in Al and Cu", "r²SCAN": {"site_without_the_guest": {"neighbours": "5 Al at a mean 2.48 Å and 1 Cu at a mean 2.40 Å"}, "guest_off_that_site_A": 1.04, "guest_to_neighbours_A": {"Cu": [2.84], "Al": [2.9, 2.92, 2.92, 3.02, 3.36]}, "largest_move_of_the_host_A": 0.16, "guest_Bader_charge_e": -0.09, "change_in_work_function_eV": 0.05, "segregation_energy_eV": -2.24}, "change_in_work_of_separation_eV_per_guest": {"r²SCAN": -1.83, "PBEsol": -1.64, "RPBE": -1.66}, "at_this_coverage": {"r²SCAN": {"J_m2": -0.4, "percent_of_the_clean_work": -18.1}}, "agreement": "The methods agree on the sign. In r²SCAN, PBEsol and RPBE it lowers the work of separation of the boundary. They span 0.19 eV, or 10% of the largest."}, "with_the_guest_left_where_that_cut_finds_it": "the same form"}, "structure": {"about": "The lowest form at the boundary, relaxed in r²SCAN, in Å, from the guest outwards. The boundary is normal to z.", "cell": [[6.84, -4.802, 0.0], [1.689, 9.603, 0.0], [0.0, 0.0, 28.107]], "atoms": "In 0.00 0.00 0.00; Cu 1.56 -1.36 1.33; Cu -0.09 -0.11 -2.52; Cu -1.68 1.52 -1.17; Al -2.48 0.32 1.09; Al -0.94 -2.44 0.92; Al -0.02 2.68 0.80; Al 2.59 0.97 0.55; Al 0.06 0.16 2.82; Al 2.36 -0.58 -1.59; Al 0.65 2.24 -1.92; Al -2.39 -0.90 -1.85; Al -0.08 -2.67 -1.78; Al 1.51 -3.79 0.67; Cu 1.42 -1.69 -3.52; Al -2.99 2.97 0.36; Al -3.80 -1.85 0.32; Cu -2.43 -3.29 -1.14; Al 0.67 -2.56 3.41; Al -1.60 1.42 -3.75; Cu -2.32 0.44 3.61; Cu 2.40 3.41 1.15; Al -1.48 2.75 3.00; Al 1.56 2.29 3.36; Al 3.03 -0.39 3.11; Al -2.37 -2.02 3.06; Al 1.45 0.81 -4.24; Al -1.53 3.97 -1.73; Al 3.78 1.66 -2.09; Cu -0.80 -4.72 0.00; Al -0.94 -1.29 -4.51; Al 2.85 -3.28 -2.07; Cu 3.01 -2.89 2.45; Cu 3.87 1.91 2.41; Cu -0.83 -1.04 4.81; Cu 2.26 3.15 -3.53; Cu 0.73 4.71 -2.46; Al -1.44 5.13 1.04; Al -0.79 -4.70 2.62; Al 1.52 -0.18 5.33; Al -2.43 -3.37 -3.74; Al -0.82 1.45 5.42; Al -3.92 -0.79 -4.07; Al -0.09 3.52 -4.49; Al 1.27 -5.41 -1.41; Al 0.58 -3.98 -4.22; Cu 0.04 3.78 4.76; Cu 3.77 1.68 -4.66; Cu 2.92 -3.12 -4.66; Cu -2.43 0.24 -5.87; Al 2.16 -5.22 3.07; Al 1.43 -1.59 -6.08; Al -3.03 4.00 -4.04; Cu 0.68 -2.51 5.94; Al 3.03 -2.83 4.99; Al -0.09 1.08 -6.41; Cu -1.46 5.23 3.58; Cu 1.53 2.31 5.92; Al -3.18 -0.72 5.72; Al -1.67 -3.37 5.42; Al 3.88 1.97 4.97; Cu -0.92 -1.24 -7.03; Al 2.27 3.22 -6.07; Al 0.69 -4.98 5.29; Al -2.31 4.09 5.71; Al 2.91 0.54 -6.80; Al -2.42 2.70 -6.48; Al -0.81 -0.95 7.34; Al -0.94 -3.72 -6.41; Al -3.26 -2.10 -6.48; Cu 3.03 0.83 7.09; Cu -0.08 3.56 -7.02; Cu -1.58 5.04 -5.86; Al 2.20 -1.50 7.71; Al 0.68 1.19 8.05; Al -2.31 1.69 7.65; Al 0.04 3.85 7.31; Al 2.07 -4.26 -6.80; Cu 2.18 -3.97 7.10; Cu 1.42 2.08 -8.19; Cu 0.58 -2.72 -8.19; Al -2.41 0.30 -8.41; Al -0.17 -3.62 8.06; Al 0.58 -0.24 -8.82; Al -3.16 -3.11 7.65; Cu -3.15 -0.64 8.26; Al 2.92 -1.86 -8.69; Al -0.92 2.41 -9.13; Cu -2.30 4.16 8.25; Al -1.77 -2.39 -9.13; Cu 2.91 0.60 -9.34; Cu -1.66 -2.08 9.46; Cu -0.82 2.72 9.45; Al -1.57 5.10 -8.40; Al 0.67 -1.21 9.89; Al 1.36 -6.30 7.70; Al 3.04 0.89 9.61; Al -0.26 -5.05 -8.82; Al -1.69 0.39 10.10; Cu 2.07 -4.20 -9.35; Al 2.19 -3.91 9.62; Al 1.52 3.60 9.89; Cu 0.69 1.28 10.59; Al 1.41 2.10 -10.73; Cu -3.26 -0.86 -10.50; Al -0.91 0.00 -11.03; Al 0.57 -2.70 -10.74; Al 2.08 -6.67 -8.69; Cu -0.16 -3.53 10.59; Al -3.15 2.99 10.37; Al -4.00 -1.81 10.37; Al -0.85 5.19 10.10; Cu -2.42 3.94 -10.50; Al -3.21 1.61 -11.06; Al 2.07 -0.56 -11.47; Cu 2.21 -0.27 11.64; Cu -0.89 2.48 -11.68; Al -0.07 4.80 -11.03; Cu -1.74 -2.32 -11.68; Al -1.63 -1.94 12.02; Al -0.79 2.86 12.02; Al 1.33 -2.53 12.31; Al -0.04 0.21 12.66; Al 2.18 2.27 12.31; Al 1.23 -5.36 -11.47; Cu 1.36 -5.08 11.64; Al -3.24 0.47 12.36; Cu 0.57 0.93 -12.91; Al -2.37 6.41 -11.06; Al -3.26 -0.74 -13.03; Cu -0.28 -3.87 -12.91; Al -0.24 -1.43 -13.41; Al -0.89 -4.59 12.66; Cu -3.13 2.89 12.93; Al -2.39 5.27 12.36; Cu -3.98 -1.91 12.93; Al 3.00 1.82 -13.23; Al 2.16 -2.99 -13.23; Al 0.61 3.37 -13.41; Al -2.42 4.06 -13.03; Al -1.76 1.43 -13.71; Cu 2.09 -0.54 -14.01; Al -2.61 -3.37 -13.71; Cu 1.24 -5.34 -14.01"}, "notes_on_the_results": {"doubts": ["A form at the boundary that relaxed about 0.2 eV lower isn't counted, since in it the guest or a host's atom moved to the other element's site."]}, "run_times": ["relaxations with the learned potential PET-MAD, which propose the guest's sites, 3 runs (96 to 144 atoms): 124 to 255 s each on 16 vCPUs (AMD EPYC).", "r²SCAN relaxation, 19 runs (96 to 144 atoms): 84 to 576 s each on 8 vCPUs (AMD EPYC, AMD EPYC 9755, Intel Xeon, Intel Xeon 6975P-C).", "r²SCAN single point, with a search for lower electronic states, in the DFT code, 2 runs (96 atoms): 299 to 375 s each on 8 vCPUs (AMD EPYC).", "PBEsol stresses of the perfect crystal, for its lattice, in the DFT code (6 atoms): 51 s on 16 vCPUs (AMD EPYC).", "PBEsol single point, with a search for lower electronic states, in the DFT code, 2 runs (96 atoms): 139 to 158 s each on 8 vCPUs (AMD EPYC, Intel Xeon).", "RPBE stresses of the perfect crystal, for its lattice, in the DFT code (6 atoms): 49 s on 16 vCPUs (AMD EPYC).", "RPBE single point, with a search for lower electronic states, in the DFT code, 2 runs (96 atoms): 138 to 393 s each on 8 vCPUs (AMD EPYC, Intel Xeon).", "r²SCAN single point, with a search for lower electronic states, in the DFT code, 9 runs (144 atoms): 32 to 44 s each on one H100.", "PBEsol single point, with a search for lower electronic states, in the DFT code (144 atoms): 175 s on 16 vCPUs (AMD EPYC).", "PBEsol single point, with a search for lower electronic states, in the DFT code (144 atoms): 15 s on one H200.", "RPBE single point, with a search for lower electronic states, in the DFT code (144 atoms): 179 s on 16 vCPUs (AMD EPYC).", "RPBE single point, with a search for lower electronic states, in the DFT code (144 atoms): 18 s on one H200.", "r²SCAN single point, with a search for lower electronic states, in the DFT code (144 atoms): 44 s on one H200.", "PBEsol single point, with a search for lower electronic states, in the DFT code, 2 runs (144 atoms): 22 to 25 s each on one H100.", "RPBE single point, with a search for lower electronic states, in the DFT code, 2 runs (144 atoms): 23 to 27 s each on one H100."]}